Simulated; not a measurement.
{"material": "amorphous SiO₂/largely crystalline HfO₂ with an oxide layer of 75% B and 25% Ag", "family": "dipole layers between amorphous silica and largely crystalline hafnia", "design": {"dopant": "Ag", "codopant": "B", "share": 75}, "added_cations_1e14_per_cm2": {"Ag": 1.81, "B": 5.44}, "method": "Learned potentials made this structure. NEP89 quenched the two films, and PET-MAD relaxed them, and then, with every mass set to 25 u, melted the middle of the stack at 5000 K, held it at 3200 K for 4.5 ps, cooled it to 1400 K in 9 ps and then to 100 K, and relaxed it. r²SCAN at 500 eV (PAW, Γ point, dipole correction) then relaxed it for up to 12 steps, towards 0.12 eV/Å. Atoms tagged 0 stayed where the potentials put them, and those tagged 2 moved as one body. The undoped stacks' and crystalline oxides' values were calculated beforehand in the DFT code, with the same PAW files. A threshold shift is the vacuum step of a blank, which is the same stack with a layer of HfO₂, less this stack's.", "check_against_measurements": "This method missed its check: for six elements, differences between mean shifts were 0.32 V off, where 0.25 was allowed and predicting no change gives 0.44. That supports a large change's direction, and not its size. The other quantities are unchecked. No measured shift was compared for Ag. No measured shift was compared for B.", "limits": "There is no silicon channel, gate metal or fixed charge, and the layer was put at the interface by hand. The potentials have no explicit long-range electrostatics. PET-MAD's energies favour large dipoles more than r²SCAN's do, so it probably exaggerates differences between layers. The slab's free faces can set its gap. The melt's height is fixed by an assumed volume for each oxide, which the added thickness mostly repeats.", "note": "This is one small glass. Its step scatters from glass to glass by 0.6 to 1.2 V, depending on the layer, so only the mean of many is a prediction. A state's shares are as the DFT code divides it among the atoms, and another division would give other shares.", "zero_of_the_shifts": "The blank only adds HfO₂ to HfO₂, which should shift nothing, yet its vacuum step lies 0.26 ± 0.05 V from that of the stack with no layer, for an unknown cause. So the zero of these shifts is unsure by about that much, and those from the blank were mostly more negative than the measured ones.", "threshold_shift_of_all_cells_V": {"mean": -0.613, "standard_error": 0.095, "cells": 127, "mean_from_the_stack_with_no_layer": -0.352}, "r2SCAN": {"vacuum_step_hafnia_less_silica_eV": 0.412, "slab_gap_eV": 2.722, "highest_filled_state_shares": {"Si": 0.0, "O": 0.96, "Hf": 0.04, "B": 0.0, "Ag": 0.0}, "lowest_empty_state_shares": {"Si": 0.05, "O": 0.44, "Hf": 0.01, "B": 0.01, "Ag": 0.49}, "threshold_shift_V": -2.433, "largest_force_left_eV_per_angstrom": 0.116, "dopants": {"Ag": {"effective_coordination_number": 3.8, "oxygen_bond_angstrom": 2.39, "share_of_its_oxygens_on_Si": 0.75, "share_of_its_oxygens_on_Hf": 0.62}, "B": {"effective_coordination_number": 2.88, "oxygen_bond_angstrom": 1.367, "share_of_its_oxygens_on_Si": 0.44, "share_of_its_oxygens_on_Hf": 0.69}}, "Si_O_Si_bridges": 41, "oxygens_on_one_Si": 14, "O_O_bonds": 0}, "structure_from_the_learned_potentials": {"cell_angstrom": [10.5, 10.5, 29.0], "elements": "Si O O Si O O Si O O O O O O O O O O O Si Si O Si O O O O Si Si O O Si O O Si Si O Si O Si Si O O O O Si Si O O O O O O O Si Si O O O Si Si Si O O Si O O O Si O O O Si O Hf Hf O Hf O O O Hf O O Hf O O O O O O Hf Hf Hf O O O O Hf O Hf Hf O O Hf Hf O O Hf O Hf Hf O Hf O Hf O Hf O O O O O Hf O O Hf O O O Hf O O O O O O O O O O O Hf O Hf B B B O Ag B B B O O Ag O O O O O O O", "tags": "110110010111001001101111011001000100010100000111100100100011011010001010111222122112212221121211222211121221122221121111221122121121211221221112111111111111111111", "positions_angstrom": [[2.751, 5.913, 11.355], [3.34, 6.653, 10.018], [6.627, 9.704, 5.594], [0.941, 1.238, 11.2], [9.331, 5.764, 12.156], [6.718, 4.893, 7.787], [4.509, 2.993, 8.501], [5.879, 2.95, 9.389], [7.6, 8.615, 7.885], [8.413, 3.384, 15.864], [8.082, 1.54, 13.883], [8.957, 9.662, 9.858], [5.556, 5.339, 5.45], [1.045, 4.351, 6.111], [6.479, 8.925, 10.339], [8.348, 3.036, 8.451], [1.243, 9.675, 5.724], [7.615, 4.646, 10.387], [1.137, 8.304, 12.15], [0.204, 8.68, 6.501], [10.465, 8.654, 13.199], [7.646, 3.01, 14.493], [4.502, 7.562, 16.108], [0.633, 8.413, 10.62], [4.457, 6.346, 7.57], [2.487, 9.206, 12.338], [6.109, 9.077, 11.93], [7.862, 9.688, 6.67], [9.864, 2.401, 6.414], [1.93, 4.633, 10.792], [4.021, 10.445, 8.61], [7.293, 3.114, 6.002], [2.915, 6.08, 5.477], [0.76, 3.933, 9.887], [3.371, 5.82, 8.632], [4.822, 3.277, 6.921], [7.117, 3.914, 9.031], [0.772, 0.414, 9.808], [1.555, 5.878, 6.366], [8.878, 5.697, 10.605], [3.652, 4.265, 9.05], [3.831, 10.454, 5.49], [1.917, 5.953, 7.948], [3.85, 1.557, 8.7], [6.113, 4.17, 6.449], [3.444, 10.261, 11.585], [5.45, 7.639, 12.362], [10.088, 5.041, 9.734], [6.655, 7.929, 15.07], [1.891, 1.73, 6.343], [5.171, 9.845, 7.628], [2.54, 1.145, 11.596], [8.015, 0.734, 7.159], [0.844, 2.901, 6.847], [9.374, 10.419, 16.456], [9.223, 9.119, 5.992], [2.683, 10.059, 7.775], [0.941, 3.118, 8.461], [0.052, 9.489, 9.58], [7.816, 8.552, 9.5], [2.395, 0.167, 6.288], [1.722, 6.782, 12.251], [8.366, 9.527, 15.455], [8.362, 2.306, 6.98], [3.819, 9.825, 10.064], [4.749, 7.971, 5.571], [0.517, 7.113, 6.109], [4.431, 6.442, 5.956], [8.389, 7.096, 9.971], [0.293, 8.938, 8.108], [0.355, 2.735, 10.923], [5.069, 9.499, 6.029], [2.724, 1.115, 19.018], [9.217, 3.094, 17.627], [4.467, 4.354, 15.282], [3.739, 9.11, 21.73], [4.857, 7.361, 22.019], [6.222, 0.358, 23.492], [2.644, 5.011, 14.728], [3.738, 5.615, 21.731], [4.854, 0.36, 22.017], [10.253, 9.28, 17.302], [4.076, 5.648, 12.292], [7.52, 9.104, 23.12], [3.739, 2.112, 21.729], [10.354, 7.116, 19.84], [8.99, 5.607, 21.731], [6.266, 2.104, 21.533], [8.664, 0.354, 23.542], [3.041, 3.348, 16.582], [9.101, 10.251, 13.476], [2.272, 9.108, 23.124], [0.862, 5.392, 19.246], [3.415, 3.862, 23.543], [2.681, 6.043, 18.355], [5.005, 3.86, 19.894], [8.664, 3.853, 23.541], [4.854, 3.863, 22.017], [8.669, 7.356, 23.548], [7.517, 2.104, 23.118], [3.856, 4.284, 18.315], [7.784, 3.113, 18.917], [2.225, 3.825, 19.444], [2.269, 2.111, 23.119], [3.51, 7.889, 17.809], [0.973, 3.861, 23.493], [8.991, 9.104, 21.73], [10.053, 9.06, 19.448], [4.313, 9.752, 17.722], [10.108, 7.356, 22.022], [10.104, 3.856, 22.018], [1.02, 9.099, 21.54], [7.519, 5.605, 23.12], [10.329, 0.475, 19.912], [6.177, 9.169, 19.095], [3.421, 7.363, 23.55], [1.105, 2.085, 19.455], [6.742, 9.136, 17.135], [5.044, 5.113, 16.918], [8.148, 8.959, 19.256], [6.268, 9.102, 21.536], [6.227, 7.356, 23.493], [3.562, 1.008, 17.33], [10.219, 3.78, 19.78], [6.223, 3.859, 23.491], [2.269, 5.611, 23.123], [1.027, 2.363, 14.712], [1.016, 2.104, 21.535], [0.529, 2.254, 17.542], [6.152, 2.302, 19.432], [6.267, 5.606, 21.535], [10.315, 5.001, 14.239], [1.017, 5.605, 21.537], [1.807, 8.189, 16.336], [2.203, 0.619, 15.879], [3.415, 0.362, 23.542], [8.988, 2.103, 21.727], [0.157, 4.855, 17.339], [0.978, 7.355, 23.498], [0.973, 0.36, 23.492], [8.25, 4.092, 13.369], [1.173, 4.101, 15.642], [4.855, 7.695, 19.374], [10.105, 0.355, 22.018], [4.912, 6.534, 12.925], [1.118, 1.156, 15.303], [1.116, 8.787, 17.287], [6.034, 3.266, 14.589], [8.484, 2.425, 11.61], [9.336, 4.955, 13.309], [7.181, 8.855, 15.944], [5.449, 7.306, 15.236], [5.566, 0.401, 19.834], [5.196, 6.24, 14.269], [0.905, 6.967, 14.774], [4.942, 10.207, 12.243], [8.696, 1.036, 17.309], [10.379, 0.671, 12.265], [5.029, 2.332, 17.753], [7.482, 9.47, 12.666], [10.395, 0.353, 15.23], [1.64, 8.828, 18.542]]}, "structure_after_r2SCAN": {"cell_angstrom": [10.5, 10.5, 29.0], "elements": "Si O O Si O O Si O O O O O O O O O O O Si Si O Si O O O O Si Si O O Si O O Si Si O Si O Si Si O O O O Si Si O O O O O O O Si Si O O O Si Si Si O O Si O O O Si O O O Si O Hf Hf O Hf O O O Hf O O Hf O O O O O O Hf Hf Hf O O O O Hf O Hf Hf O O Hf Hf O O Hf O Hf Hf O Hf O Hf O Hf O O O O O Hf O O Hf O O O Hf O O O O O O O O O O O Hf O Hf B B B O Ag B B B O O Ag O O O O O O O", "tags": "110110010111001001101111011001000100010100000111100100100011011010001010111222122112212221121211222211121221122221121111221122121121211221221112111111111111111111", "positions_angstrom": [[2.763, 5.808, 11.342], [3.312, 6.624, 10.027], [6.627, 9.704, 5.594], [0.963, 1.142, 11.238], [9.264, 5.668, 12.188], [6.718, 4.893, 7.787], [4.509, 2.993, 8.501], [5.885, 2.935, 9.368], [7.6, 8.615, 7.885], [8.415, 3.106, 15.781], [8.081, 1.314, 13.773], [8.964, 9.614, 9.874], [5.556, 5.339, 5.45], [1.045, 4.351, 6.111], [6.46, 8.82, 10.316], [8.348, 3.036, 8.451], [1.243, 9.675, 5.724], [7.574, 4.649, 10.382], [1.147, 8.172, 12.132], [0.204, 8.68, 6.501], [10.466, 8.479, 13.169], [7.652, 2.77, 14.409], [4.553, 7.198, 15.982], [0.629, 8.29, 10.597], [4.457, 6.346, 7.57], [2.471, 9.108, 12.286], [6.092, 8.908, 11.92], [7.862, 9.688, 6.67], [9.864, 2.401, 6.414], [1.931, 4.54, 10.779], [4.021, 10.445, 8.61], [7.293, 3.114, 6.002], [2.915, 6.08, 5.477], [0.739, 3.856, 9.918], [3.371, 5.82, 8.632], [4.822, 3.277, 6.921], [7.117, 3.914, 9.031], [0.824, 0.323, 9.836], [1.555, 5.878, 6.366], [8.86, 5.65, 10.63], [3.652, 4.265, 9.05], [3.831, 10.454, 5.49], [1.917, 5.953, 7.948], [3.85, 1.557, 8.7], [6.113, 4.17, 6.449], [3.453, 10.173, 11.595], [5.424, 7.47, 12.316], [10.067, 4.963, 9.782], [6.726, 7.623, 14.982], [1.891, 1.73, 6.343], [5.171, 9.845, 7.628], [2.564, 1.068, 11.641], [8.015, 0.734, 7.159], [0.844, 2.901, 6.847], [9.405, 10.126, 16.408], [9.223, 9.119, 5.992], [2.683, 10.059, 7.775], [0.941, 3.118, 8.461], [0.064, 9.421, 9.607], [7.823, 8.504, 9.504], [2.395, 0.167, 6.288], [1.757, 6.669, 12.258], [8.394, 9.258, 15.376], [8.362, 2.306, 6.98], [3.833, 9.813, 10.054], [4.749, 7.971, 5.571], [0.517, 7.113, 6.109], [4.431, 6.442, 5.956], [8.426, 7.056, 9.96], [0.293, 8.938, 8.108], [0.36, 2.631, 10.928], [5.069, 9.499, 6.029], [2.736, 0.692, 18.842], [9.246, 2.788, 17.551], [4.475, 4.061, 15.182], [3.832, 8.666, 21.602], [4.95, 6.918, 21.891], [6.315, -0.085, 23.363], [2.666, 4.718, 14.597], [3.831, 5.171, 21.603], [4.948, -0.084, 21.888], [10.298, 8.968, 17.19], [4.112, 5.454, 12.186], [7.613, 8.66, 22.992], [3.832, 1.668, 21.601], [10.426, 6.683, 19.719], [9.083, 5.164, 21.603], [6.359, 1.66, 21.405], [8.758, -0.09, 23.414], [3.078, 3.02, 16.438], [9.104, 10.048, 13.441], [2.365, 8.665, 22.996], [0.939, 4.983, 19.149], [3.508, 3.418, 23.415], [2.714, 5.632, 18.242], [5.073, 3.423, 19.773], [8.757, 3.409, 23.412], [4.947, 3.419, 21.889], [8.762, 6.912, 23.42], [7.61, 1.66, 22.989], [3.914, 3.863, 18.214], [7.799, 2.79, 18.822], [2.278, 3.388, 19.308], [2.362, 1.667, 22.991], [3.544, 7.474, 17.691], [1.066, 3.417, 23.365], [9.084, 8.66, 21.602], [10.095, 8.619, 19.338], [4.303, 9.337, 17.586], [10.202, 6.912, 21.894], [10.198, 3.412, 21.889], [1.113, 8.655, 21.412], [7.613, 5.161, 22.992], [10.375, 0.039, 19.778], [6.242, 8.728, 19.002], [3.514, 6.919, 23.422], [1.131, 1.655, 19.32], [6.761, 8.855, 17.034], [5.066, 4.77, 16.831], [8.202, 8.449, 19.105], [6.361, 8.658, 21.408], [6.32, 6.912, 23.365], [3.606, 0.597, 17.179], [10.272, 3.354, 19.634], [6.316, 3.415, 23.363], [2.362, 5.167, 22.995], [1.069, 2.066, 14.593], [1.109, 1.66, 21.407], [0.531, 1.87, 17.402], [6.214, 1.876, 19.308], [6.36, 5.162, 21.407], [10.306, 4.732, 14.161], [1.11, 5.161, 21.409], [1.816, 7.871, 16.158], [2.22, 0.286, 15.74], [3.508, -0.082, 23.413], [9.082, 1.659, 21.599], [0.196, 4.492, 17.23], [1.071, 6.911, 23.37], [1.067, -0.083, 23.364], [8.246, 3.854, 13.27], [1.233, 3.786, 15.542], [4.901, 7.261, 19.214], [10.198, -0.089, 21.89], [4.956, 6.313, 12.844], [1.135, 0.868, 15.212], [1.147, 8.426, 17.152], [6.04, 2.989, 14.467], [8.475, 2.207, 11.528], [9.307, 4.745, 13.261], [7.222, 8.568, 15.854], [5.524, 6.983, 15.132], [5.628, -0.035, 19.692], [5.289, 5.941, 14.143], [0.721, 6.654, 14.776], [4.943, 10.05, 12.257], [8.682, 0.717, 17.261], [10.389, 0.52, 12.247], [5.038, 1.944, 17.648], [7.482, 9.254, 12.632], [10.383, 0.113, 15.168], [1.665, 8.384, 18.408]]}, "run_times": ["melt and quench of 2 cells with the learned potential PET-MAD, 64 runs (162 atoms): 2,825 to 5,617 s each on 4 vCPUs (AMD EPYC, Intel Xeon).", "r²SCAN relaxation, 127 runs (162 atoms): 125 to 1,172 s each on 16 vCPUs (AMD EPYC, Intel Xeon).", "HSE06 single point, 4 runs (162 atoms): 470 to 717 s each on 16 vCPUs (AMD EPYC, Intel Xeon)."]}